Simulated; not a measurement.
{"step": "a step that breaks Si157–H237 and forms N134–H237, which the search gave in place of Si–H–Si → Si–Si + H on a nearby anion, in a cell of charge +1", "site": "a vacancy of O", "place": "0.8 Å into the amorphous Si₄O₅N₂ from interface 1, Si(001) under Si₄O₅N₂", "stack": "Si₄O₅N₂ on Si(001)", "model": "The clean cell has 236 atoms and is 11.5 × 11.5 Å in the plane. It repeats 18 Å of Si and 11 Å of amorphous Si₄O₅N₂, with no vacuum. In the plane the Si has r²SCAN's lattice constant (a = 5.444 Å). The film is one small, fully bonded network of about 2.4 g/cm³, which stands in for the glass. The channel's atoms with one, two and three bonds to O or N number 4, 4 and 1 at interface 1, and 4, 5 and 3 at interface 2. The cell is one of 48 networks that were annealed by switching bonds under a model of springs, with six H atoms on chosen sorts of site. The learned potential PET-MAD relaxed the lowest, and r²SCAN chose among eight for a low energy, a clean gap, a small field in the channel and a usual density. The cell was aged until 47 anneals and pushes with PET-MAD proposed nothing that r²SCAN put 0.01 eV lower. r²SCAN then relaxed its atoms and its period. A real interface has many local structures, and this is only one.", "method": "Plane-wave PAW DFT in our DFT code, with waves that fade out about a cutoff of 510 eV and end at 561, the one k-point (¼, ¼, ¼) and 0.01 eV of Gaussian smearing. A model of springs sketched routes for this step, with its possible partners and the sides from which they meet. PET-MAD and another learned potential followed those, and proposed 7 routes. The meta-GGA r²SCAN took a single point at each one's top, and relaxed the ends of each, with all atoms free in a fixed lattice. It ran a climbing-image nudged elastic band of five inner images on 3 of them, and the one with about the lowest top is given, with a preference for the named bonds and for low ends. The screened hybrid HSE06 then relaxed that route's ends and band again. The values in the double range-separated hybrid HISS are single points on HSE06's structures. A charge's periodic images are removed by this study's own solution of Komsa and Pasquarello's model for layered dielectrics. A band edge is the bulk's in the same functional, lined up by the potential in its layer. Every functional's start, top and end were solved with a search for lower electronic states. This is one step at one site of one model, and another mechanism can be lower. The energies have no vibrations, tunnelling or temperature.", "known_errors": "Against 10 measured activation energies of H₂'s reaction with dangling bonds and of the H's loss, with zero-point terms, HSE06 was 0.35 eV off on average (16% of their size). That missed our marks, but beat predicting no change between like cases. The others' mean misses were: HISS 0.36 eV (17%), r²SCAN 0.39 eV (18%). At the Si and Ge of a channel, its barriers counted from H₂ in the gas were on average 0.33 eV too low (21%), and its energies to free an H atom 0.48 eV too high (18%). Some of the measured barriers count from H₂ dissolved in the oxide, which could move that first error by 0.1 eV (6%) either way. Those are all in Si, SiGe, SiC or SiO₂, and no other material's, passivant's or step's energy was checked. In 162 cases drawn at random, a wider search from another seed found a top over 0.1 eV lower in r²SCAN for 11, by up to 1.05 eV (65% of its barrier). In 124 cases, VASP's r²SCAN barrier on the same structures differed by 0.01 eV on average (0.9%).", "notes": ["The path was begun for the named step, so a more direct one between these ends can be much lower.", "In HSE06 and r²SCAN the step between the relaxed ends differs from its name, as Si117–H237 is parted at both ends and Si117–Si157 is parted at both ends.", "In HSE06 and r²SCAN H237 starts on Si157 alone, and not midway in a bond."], "conventions": "The reaction energy is the end's less the start's. Each is this route's own local minimum, with the reactants or the products side by side, and their lowest form can lie well under it. Atoms keep their numbers in the clean stack, but for added ones and the site's own H, which follow those, and z runs across the layers. Each near atom is given in one periodic image, so a bond may cross the cell's edge. An IAO charge is an atom's charge in our DFT code's intrinsic atomic orbitals. This thin cell's gap is wider than the bulk's, so it can hold a carrier on atoms that it would leave in a thick layer.", "bonds_in_HSE06": {"broken": ["Si157–H237"], "formed": ["N134–H237"]}, "barrier_eV": {"HSE06": 3.11, "HISS": 3.45, "r²SCAN": 2.99}, "reverse_barrier_eV": {"HSE06": 1.74, "HISS": 1.88, "r²SCAN": 1.57}, "reaction_energy_eV": {"HSE06": 1.37, "HISS": 1.57, "r²SCAN": 1.42}, "agreement_of_the_functionals": {"spread_of_the_barrier": "0.46 eV, or 15% of HSE06's barrier", "all_give_the_reaction_energy_one_sign": true}, "paths": {"HSE06": {"distance_along_it_angstrom": [0.0, 0.71, 1.38, 2.16, 2.63, 3.06, 3.5], "uncorrected_energy_eV": [0.0, 0.11, 0.88, 3.06, 1.92, 1.4, 1.3], "lengths_angstrom": {"Si117–Si157": [4.11, 3.87, 3.57, 3.22, 3.01, 2.79, 2.69], "Si117–H237": [3.02, 2.65, 2.5, 2.78, 3.05, 3.26, 3.39], "N134–H237": [2.63, 2.56, 2.24, 1.45, 1.05, 1.03, 1.03], "Si157–H237": [1.48, 1.49, 1.54, 1.63, 1.9, 2.19, 2.29]}}, "r²SCAN": {"distance_along_it_angstrom": [0.0, 0.7, 1.36, 2.06, 2.51, 3.0, 3.38], "uncorrected_energy_eV": [0.0, 0.14, 1.05, 2.94, 1.96, 1.42, 1.36], "lengths_angstrom": {"Si117–Si157": [4.06, 3.81, 3.52, 3.22, 3.02, 2.77, 2.69], "Si117–H237": [2.94, 2.6, 2.54, 2.83, 3.09, 3.31, 3.39], "N134–H237": [2.63, 2.54, 2.16, 1.44, 1.05, 1.03, 1.03], "Si157–H237": [1.48, 1.5, 1.54, 1.63, 1.89, 2.22, 2.29]}}}, "hydrogen's_vibrations_in_r²SCAN": {"moving_atoms_with_all_others_held": ["H237"], "harmonic_modes_per_cm": {"start": [802, 848, 2193], "top": ["1440i", 893, 1727], "end": [1037, 1158, 3167]}, "zero_point_energy_to_add_eV": {"barrier": {"H": -0.076, "D": -0.054}, "reverse_barrier": {"H": -0.17, "D": -0.12}, "reaction_energy": {"H": 0.094, "D": 0.067}}}, "rates": {"about": "Estimates as (kT/h) exp(−barrier/kT), with any zero-point term above, and with no entropy or tunnelling. They are for atoms that already lie as at that end, so the supply of a reactant isn't in them. A barrier under 0.15 eV has none, nor has a path with no top between its ends, or an end that is held or that lies over a dip. The isotope ratio is from the harmonic partition functions of the modes above. An error of 0.1 eV is a factor of 18 at 125 °C, and of 6 at 400 °C.", "forward at 125 °C": {"log10_per_second": {"HSE06": -25.5, "HISS": -29.8, "r²SCAN": -24.0}, "spread_in_decades": 5.8, "rate_over_that_with_D_for_every_moving_H": 2.1}, "forward at 400 °C": {"log10_per_second": {"HSE06": -9.6, "HISS": -12.1, "r²SCAN": -8.7}, "spread_in_decades": 3.4, "rate_over_that_with_D_for_every_moving_H": 1.7}, "reverse at 125 °C": {"log10_per_second": {"HSE06": -7.0, "HISS": -8.7, "r²SCAN": -4.8}, "spread_in_decades": 3.9, "rate_over_that_with_D_for_every_moving_H": 4.3}, "reverse at 400 °C": {"log10_per_second": {"HSE06": 1.4, "HISS": 0.3, "r²SCAN": 2.7}, "spread_in_decades": 2.4, "rate_over_that_with_D_for_every_moving_H": 2.4}}, "electrons_in_HSE06": {"gap of Si, eV": 1.13, "start": {"iao_charges": {"H237": -0.2, "Si157": 1.49, "Si117": 0.88, "N134": -1.11}, "localised orbitals over the valence edge of Si": [{"eV": 0.55, "spin": "both", "filling": 0.0, "largest_shares": {"Si117": 0.41}}]}, "top": {"iao_charges": {"H237": 0.15, "Si157": 1.38, "Si117": 0.64, "N134": -1.01}, "localised orbitals over the valence edge of Si": [{"eV": 0.72, "spin": "both", "filling": 0.0, "largest_shares": {"Si117": 0.3, "Si108": 0.08, "H237": 0.07, "N134": 0.07}}]}, "end": {"iao_charges": {"H237": 0.32, "Si157": 1.29, "Si117": 0.56, "N134": -0.9}, "localised orbitals over the valence edge of Si": [{"eV": 1.25, "spin": "both", "filling": 0.0, "largest_shares": {"Si117": 0.13, "Si157": 0.07, "Si108": 0.07, "Si103": 0.05}}]}}, "ends_in_HSE06": {"start": [{"atom": "H237", "bonds_angstrom": {"Si157": 1.476}}, {"atom": "Si157", "bonds_angstrom": {"H237": 1.476, "O185": 1.607, "O202": 1.614, "N134": 1.729}, "bond_angles_degrees": [105.5, 107.0, 108.6, 109.5, 109.9, 116.1]}, {"atom": "Si117", "bonds_angstrom": {"O187": 1.601, "Si103": 2.339, "Si108": 2.342}, "bond_angles_degrees": [118.0, 119.4, 120.1]}, {"atom": "N134", "bonds_angstrom": {"Si157": 1.729, "Si180": 1.782, "Si118": 1.817}, "bond_angles_degrees": [114.1, 120.2, 123.2]}], "end": [{"atom": "H237", "bonds_angstrom": {"N134": 1.029}}, {"atom": "Si157", "bonds_angstrom": {"O185": 1.606, "O202": 1.63, "N134": 1.867}, "bond_angles_degrees": [100.2, 101.6, 108.9]}, {"atom": "Si117", "bonds_angstrom": {"O187": 1.631, "Si103": 2.439, "Si108": 2.554}, "bond_angles_degrees": [94.9, 103.9, 112.2]}, {"atom": "N134", "bonds_angstrom": {"H237": 1.029, "Si157": 1.867, "Si180": 1.937, "Si118": 2.064}, "bond_angles_degrees": [91.2, 92.9, 100.3, 109.3, 119.8, 128.8]}]}, "near_atoms_in_HSE06_angstrom": {"start": {"H237": [-1.21, 0.17, 0.17], "N134": [1.13, 0.05, 1.37], "Si157": [-0.59, 0.02, 1.51], "H119": [1.6, 0.21, -1.7], "Si118": [1.86, -1.49, 0.74], "Si117": [-2.16, -1.96, -1.74], "Si112": [1.67, -1.28, -1.61], "Si180": [2.0, 1.61, 1.37], "O185": [-0.94, -1.44, 2.1], "O202": [-1.25, 1.1, 2.5], "O222": [2.01, 2.22, -0.14], "Si103": [-0.18, -1.73, -2.96], "O187": [-2.14, -2.74, -0.34], "O199": [-3.16, 1.14, -0.96], "N129": [1.21, -3.01, 1.38], "Si109": [1.73, 2.89, -1.61], "Si171": [-0.12, -2.78, 2.46], "O191": [1.37, 2.87, 2.27], "Si115": [-2.44, 2.34, -1.94], "N139": [3.58, -1.55, 0.91], "N132": [3.56, 1.09, 1.89], "O188": [-4.04, 0.77, 1.38], "H148": [2.99, -0.95, 3.38], "Si154": [-2.32, 1.26, 3.72], "Si165": [-2.21, -4.06, 0.68], "Si108": [-4.19, -1.62, -2.86]}, "top, those over 0.1 Å from the start": {"H237": [0.0, 0.0, 0.0], "N134": [0.95, 0.03, 1.09], "Si157": [-0.8, -0.17, 1.41], "H119": [1.74, 0.17, -1.65], "Si118": [1.83, -1.62, 0.6], "Si117": [-1.92, -1.55, -1.28], "Si112": [1.75, -1.33, -1.72], "Si180": [1.9, 1.62, 1.3], "O185": [-0.95, -1.52, 2.24], "O202": [-1.47, 0.99, 2.29], "O187": [-2.03, -2.73, -0.18], "O199": [-3.2, 1.23, -0.88], "Si171": [-0.1, -2.88, 2.49], "N132": [3.4, 1.02, 1.86], "O188": [-4.17, 0.81, 1.42], "H148": [2.84, -0.97, 3.38], "Si154": [-2.39, 1.21, 3.65], "Si108": [-3.98, -1.53, -2.67]}, "end, those over 0.1 Å from the start": {"H237": [0.87, 0.3, -0.12], "N134": [0.88, 0.08, 0.88], "Si157": [-0.94, -0.24, 1.17], "H119": [1.8, 0.13, -1.64], "Si118": [1.84, -1.7, 0.53], "Si117": [-1.9, -1.42, -1.05], "Si112": [1.77, -1.37, -1.78], "Si180": [1.91, 1.67, 1.31], "O185": [-0.84, -1.49, 2.18], "O202": [-1.54, 0.92, 2.14], "Si103": [-0.26, -1.66, -2.84], "O187": [-2.04, -2.77, -0.16], "O199": [-3.23, 1.26, -0.86], "N129": [1.17, -3.11, 1.32], "Si171": [-0.08, -2.88, 2.48], "N132": [3.37, 0.99, 1.87], "O188": [-4.22, 0.81, 1.43], "H148": [2.81, -1.0, 3.38], "Si154": [-2.36, 1.16, 3.56], "Si108": [-3.93, -1.49, -2.6]}}, "other_routes_in_r²SCAN": ["Its top lies 0.04 eV under the given one's, and in it Si157–H237 doesn't change as named and Si117–Si157 doesn't change as named.", "Its top lies 0.04 eV under the given one's, and in it Si117–H237 doesn't change as named and Si117–Si157 doesn't change as named."], "run_times": ["r²SCAN relaxation in our DFT code (236 atoms): 60 s on 16 vCPUs (AMD EPYC).", "r²SCAN single point with a search for lower states in our DFT code (236 atoms): 93 s on 16 vCPUs (AMD EPYC).", "sketches of the reaction's routes from a model of springs: 3 s on 2 vCPUs (Intel Xeon).", "searches for saddles and their ends with a learned potential, and not DFT (236 atoms): 19 s on one shared H100.", "r²SCAN single point in our DFT code, 7 runs (236 atoms): 39 to 64 s each on 16 vCPUs (AMD EPYC, AMD EPYC 9755, Intel Xeon).", "r²SCAN relaxation of a reaction's end in our DFT code, 12 runs (236 atoms): 75 to 522 s each on 16 vCPUs (AMD EPYC, Intel Xeon).", "search of the reaction's routes with the learned potential PET-MAD (236 atoms): 941 s on 16 vCPUs (Intel Xeon).", "r²SCAN elastic band in our DFT code, 3 runs (236 atoms): 735 to 1,315 s each on 16 vCPUs (Intel Xeon).", "r²SCAN single point with a search for lower states in our DFT code, 3 runs (236 atoms): 11 to 24 s each on one H100.", "HSE06 relaxation in our DFT code (236 atoms): 245 s on 16 vCPUs (AMD EPYC).", "HSE06 single point with a search for lower states in our DFT code (236 atoms): 29 s on one H200.", "HSE06 relaxation of a reaction's end in our DFT code, 2 runs (236 atoms): 15 to 22 s each on one H100.", "HSE06 elastic band in our DFT code (236 atoms): 78 s on one H100.", "HSE06 single point with a search for lower states in our DFT code, 3 runs (236 atoms): 31 to 44 s each on one H100.", "HISS single point with a search for lower states in our DFT code, 3 runs (236 atoms): 47 to 87 s each on one H100.", "HISS single point with a search for lower states in our DFT code (236 atoms): 48 s on one H200.", "r²SCAN displacements of hydrogen in our DFT code, 3 runs (236 atoms): 118 to 182 s each on 16 vCPUs (AMD EPYC, Intel Xeon)."]}